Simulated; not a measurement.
{"formula": "La2PdZn3", "space_group": "Pmm2", "property": "pair of antisites", "of": {"defect": "Pd and Zn on each other's sites", "charge": 0}, "method": {"name": "r²SCAN supercell, relaxed in a fixed cell", "program": "dft", "known_error": "It wasn't checked against measurement; in our tests larger cells changed it by up to 0.52 eV, and may change it by more where the two atoms aren't neighbours or leave their sites."}, "notes": ["Two nearby atoms of unlike elements, from among La, Pd and Zn, were exchanged in a supercell of 48 atoms that repeats every 11.0 Å, and all atoms were relaxed in the fixed cell.", "An element's sites are numbered in the order in which the structure lists them."], "structure": {"cell": {"a": 3.861, "b": 4.508, "c": 7.834}, "sites": [["La", "1a", 0, 0, 0], ["La", "1b", 0, 0.5, 0.4742], ["Pd", "1c", 0.5, 0, 0.323], ["Zn", "1c", 0.5, 0, 0.6613], ["Zn", "1d", 0.5, 0.5, 0.1462], ["Zn", "1d", 0.5, 0.5, 0.8159]], "relaxed_in": "r²SCAN", "starting_structure": "a calculated one from the Alexandria database"}, "values": {"energy_to_exchange_two_nearby_atoms_eV": 0.04}, "ground_state": {"method": "r²SCAN", "program": "dft", "energy_above_hull_meV_per_atom": 20, "magnetic_order": "none"}, "notes_on_the_results": {"notes": ["The cheapest pair that stays exchanged is Pd–Zn2 (2.65 Å), whose exchange takes 0.04 eV.", "The mean distance to the atoms that were nearest to each site goes from 2.65 to 2.58 Å with Zn on Pd's site (2 Zn and 1 Pd) and from 2.63 to 2.70 Å with Pd on Zn2's site (2 Zn and 1 Pd, which end at 2.62 to 2.85 Å).", "A learned potential (PET-OMat) gave DFT its first guesses. It finds the crystal itself ready to distort, which may be its own error, so it didn't look for other minima, and one may be lower. Also relaxed: Pd–Zn3 (4.57 Å), 0.09 eV higher; Pd–Zn3 (4.47 Å), 0.10 eV higher; Pd–Zn1 (2.65 Å), 0.15 eV higher; La1–Zn1 (5.58 Å), 2.17 eV higher; La2–Zn3 (5.59 Å), 2.29 eV higher; La1–Pd (5.52 Å), 2.32 eV higher; La1–Pd (5.64 Å), 2.35 eV higher; another La1–Pd (5.64 Å), 2.35 eV higher; La1–Zn1 (5.53 Å), 2.42 eV higher; La2–Zn2 (5.54 Å), 2.48 eV higher; La2–Zn2 (5.61 Å), 2.69 eV higher; another La2–Zn2 (5.61 Å), 2.69 eV higher; and 9 more. Part of that comparison is only on the relaxation's coarser k-points. La2–Pd (3.20 Å), La1–Zn2 (3.18 Å), La1–Pd (3.18 Å), La1–Zn1 (3.28 Å), La2–Zn2 (3.21 Å), La1–Zn3 (3.30 Å), La2–Zn1 (3.31 Å) and La2–Zn3 (3.30 Å) don't count, since on relaxing one of the two atoms goes back to its own site. Further pairs were relaxed only with that potential, which puts La2–Pd (6.33 Å) and another La2–Pd (6.33 Å) higher, though it can misrank them."]}, "run_times": {"this_property": ["The learned potential PET-OMat, relaxations of a supercell with an antisite pair, 2 runs (48 atoms): 86 s (12 defect positions) and 2.7 min (20 defect positions) on 16 vCPUs (AMD EPYC).", "r²SCAN relaxation in a fixed cell, 32 runs (48 atoms, 16 k-points): from 26 s (4 steps) to 7.5 min (13 steps) on 16 vCPUs, summing to 81 min.", "r²SCAN single point, 68 runs (48 atoms): from 47 s (16 k-points, spin-polarised) to 10 min (128 k-points) on 16 vCPUs, summing to 3.2 h.", "r²SCAN single point, 2 runs (6 atoms): 16 s (128 k-points) and 66 s (1,024 k-points) on 4 vCPUs (Intel Xeon).", "Together these used 74 vCPU-hours.", "Its runs, timed or not, include those on the perfect crystal."]}}